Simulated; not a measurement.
{"formula": "PbV(OH)2F3", "space_group": "P-1", "property": "Bader charges", "method": {"name": "r²SCAN+U+rVV10 (U = 1 eV on V), with Bader's analysis of the density", "program": "our DFT code", "known_error": "In our tests on over 100 crystals, our DFT code's and VASP's mean charges of an element differed by 0.01 e in the median, and by about 0.3 e at most, in perchlorates, where our DFT code's match a calculation with all the electrons."}, "notes": ["A Bader charge is not an oxidation state: in a salt it's usually smaller, and in an alloy it also counts how the atoms share the space.", "Our own script averages the atoms' charges, and gives any maximum of the density on a bond between two like atoms of a non-metal or metalloid to those atoms.", "The values leave out spin–orbit coupling.", "The remaining notes are on the crystal's structure and ground state.", "In our tests on five chlorides and bromides, the gap in r²SCAN with a U was up to 1.5 eV too narrow. We have tested no fluoride, whose gap may be several eV too narrow.", "r²SCAN+U+rVV10 can choose the wrong magnetic order, or give one to a crystal that really has none."], "values": {"mean_charges_e": {"Pb": 1.57, "V": 2.04, "O": -1.29, "H": 0.65, "F": -0.78}, "mean_basin_volumes_Å3": {"Pb": 21.2, "V": 7.8, "O": 14.2, "H": 1.5, "F": 14.0}}, "structure": {"cell": {"a": 5.132, "b": 6.24, "c": 6.988, "alpha": 74.61, "beta": 88.07, "gamma": 72.08}, "sites": [["Pb", "2i", 0.2063, 0.1839, 0.1877], ["V", "2i", 0.161, 0.3092, 0.6739], ["O", "2i", 0.1065, 0.6473, 0.5562], ["O", "2i", 0.1024, 0.6063, 0.1252], ["H", "2i", 0.2742, 0.6934, 0.5421], ["H", "2i", 0.2744, 0.6445, 0.1256], ["F", "2i", 0.2021, 0.9827, 0.7807], ["F", "2i", 0.4459, 0.278, 0.8739], ["F", "2i", 0.4427, 0.2375, 0.4889]], "relaxed_in": "r²SCAN+U+rVV10 (U = 1 eV on V)", "starting_structure": "a calculated one from the Open Quantum Materials Database"}, "ground_state": {"method": "r²SCAN+U+rVV10", "program": "our DFT code", "energy_above_hull_meV_per_atom": 4, "magnetic_order": "antiferromagnetic"}, "run_times": {"this_property": ["Our DFT code, r²SCAN+U+rVV10 single point with Bader charges (36 atoms, 108 k-points, spin-polarised): 1.8 min on 16 vCPUs (Intel Xeon)."]}}